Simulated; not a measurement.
{"formula": "EuCoN3", "space_group": "C2/m", "property": "band gap", "method": {"name": "HSE06, without phonons or spin–orbit coupling", "program": "our DFT code", "known_error": "In our tests on three rock-salt chalcogenides of divalent europium, HSE06's gap was 1 to 1.5 eV narrower than the measured one, and we have no test on its other compounds."}, "notes": ["Whether the gap is direct is judged in the zone of the magnetic cell, which is twice as large as the crystal's primitive cell and folds its bands.", "With divalent europium this gap depends on the code: VASP's is usually about 0.3 eV narrower than our DFT code's.", "HSE06 can open a false gap in a magnetic chalcogenide, pnictide or intermetallic compound of V, Cr, Fe, Co or Ni that is really a metal, or make a real gap far too wide: in one of our tests three times the measured one.", "HSE06 with spin–orbit coupling isn't set up here for magnets.", "The remaining notes are on the crystal's structure and ground state.", "r²SCAN can make the volume of a compound of divalent Eu 5% too small.", "r²SCAN can give a metal moments that are too large, or that the real one lacks, and can choose the wrong order.", "r²SCAN puts the magnetic metals Cr, Fe and Co too low in energy beside many of their compounds, so this crystal's energy above the hull may be too high."], "caution": "Some of these results are doubtful; see the notes after them.", "structure": {"cell": {"a": 10.872, "b": 3.873, "c": 7.465, "beta": 105.24}, "sites": [["Eu", "4i", 0.1688, 0, 0.2953], ["Co", "4i", 0.4576, 0, 0.3484], ["N", "4i", 0.3525, 0, 0.9564], ["N", "4i", 0.3724, 0, 0.5277], ["N", "4i", 0.3929, 0, 0.1172]], "relaxed_in": "r²SCAN", "starting_structure": "a calculated one from the Alexandria database"}, "values": {"band_gap_eV": 1.33, "gap_type": "indirect", "least_direct_gap_eV": 1.44, "band_gap_with_spin_orbit_eV": null}, "ground_state": {"method": "r²SCAN", "program": "our DFT code", "energy_above_hull_meV_per_atom": 30, "band_gap_eV": 0.0, "magnetic_order": "antiferromagnetic"}, "notes_on_the_results": {"notes": ["The moments change markedly in HSE06: one on Co is 1.65 μB, against 0.72 μB in r²SCAN.", "The structure was relaxed as a metal's, since r²SCAN leaves it no gap.", "The remaining notes are on the crystal's structure and ground state.", "r²SCAN puts europium's filled 4f states too high, which often closes a gap. In that functional the crystal's electrons nearly fill whole bands, so the real one may well be a semiconductor."]}, "run_times": {"this_property": ["Our DFT code, HSE06 single point with band energies (20 atoms, 48 k-points, bands at 9 k-points, spin-polarised): 27 min on 16 vCPUs (Intel Xeon)."]}}